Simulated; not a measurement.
{"formula": "NH6AsO4", "space_group": "I-42d", "property": "the elastic constants, and the bulk, shear and Young's moduli", "method": {"name": "small strains, starting from the crystal as relaxed in r²SCAN+D3", "program": "our DFT code", "run_in": "r²SCAN+D3", "as_run": ["Our DFT code strained the relaxed crystal, in r²SCAN+D3."], "in_general": "The cell is strained slightly along each independent direction, its atoms are relaxed, and the elastic constants are read from the stresses, in the ground state's own method and magnetic order. The moduli are Hill's means for a dense polycrystal at 0 K. They say how a perfect crystal gives at first, and nothing of when it yields or breaks. Our DFT code, VASP or ABINIT gives the forces and stresses, and our own scripts fit the constants to them. Outside our DFT code they also relax the atoms, and they correct VASP's stress for its cutoff.", "caveats": ["In the real crystal, the H of each of the shortest hydrogen bonds lies in one of two places at random. Here it lies midway between them."]}, "notes": ["Our DFT code strained the relaxed crystal, in r²SCAN+D3."], "caution": "Some of these results are doubtful; see the notes after them.", "structure": {"cell": {"a": 7.571, "c": 7.652}, "sites": [["N", "4a", 0, 0, 0], ["H", "8d", 0.3441, 0.25, 0.125], ["H", "16e", 0.0191, 0.6106, 0.3257], ["As", "4b", 0, 0, 0.5], ["O", "16e", 0.0913, 0.6608, 0.8739]], "relaxed_in": "r²SCAN+D3", "starting_structure": "a calculated one from the Materials Project"}, "values": {"bulk_modulus_in_GPa": null, "shear_modulus_in_GPa": null, "Young's_modulus_in_GPa": null}, "notes_on_the_results": {"notes": ["Stiffness: a strain of about 1% moves atoms by up to 0.25 Å, and that cell ends about 7 meV per atom below the relaxed crystal. So the crystal is unstable, or only a small barrier keeps it from a lower structure, and there are no reliable elastic constants. Atoms of the site H1 move furthest, one of them roughly along b, under the strain ε₃ = +1%, ε₆ = −1.5% (x along a and y in the plane of a and b).", "A linear fit to the stresses all the same gives, in GPa, C₁₁ = 90.0, C₁₂ = 24.1, C₁₃ = 23.8, C₃₃ = 31.5, C₄₄ = 10.0, C₆₆ = 24.3 (atoms relaxed under strains of about 1%, x along a and y in the plane of a and b). Hill's mean of those gives a bulk modulus of 34.7 GPa and a shear modulus of 15.9 GPa. These numbers may be far off, and don't count as results.", "That fit includes the lower structure's stress, so its numbers aren't this crystal's."]}, "run_times": {"this_calculation": ["Our DFT code, r²SCAN+D3 relaxation in a fixed cell for the elastic constants, 4 runs (24 atoms, 5×5×5 k-mesh): from 64 s (20 steps) to 2.1 min (19 steps) on 16 vCPUs (AMD EPYC), summing to 6.6 min."]}}